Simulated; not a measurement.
{"formula": "Rb2U3O8(TeO3)2", "space_group": "P-1", "property": "effective masses", "method": {"name": "r²SCAN without spin–orbit coupling or phonons, as the bare bands' conductivity masses, averaged over each edge's carriers at 300 K", "program": "The DFT code and BoltzTraP2 26.3.1"}, "notes": ["A carrier's mass is the harmonic mean over directions.", "The distance to the next band is the least at one k-point, among the states within 0.1 eV of the edge.", "A density-of-states mass gives the effective density of states at 300 K, and can lie under the conductivity mass where a band isn't parabolic.", "Values are capped at 50 mₑ. A heavier mass is only rough, and the interpolation's noise can make it far too light.", "In reality an actinide's 5f bands are much changed by spin–orbit coupling and by correlation, which are left out, so the figures for any edge that is made of them are only a rough guide.", "Coordinates of k are in the reciprocal axes of the conventional cell.", "The remaining notes are on the crystal's structure and ground state.", "Where empty 5f levels set the gap, that in r²SCAN can be far narrower than a hybrid functional's, and we haven't tested it against measurement.", "With spin–orbit coupling a gap in r²SCAN is usually too narrow, so it needn't be nearer the real one than the gap without."], "caution": "Some of these results are doubtful; see the notes after them.", "values": {"electron_mass_mₑ": 39, "electron_masses_by_direction_mₑ": {"at 2° from a": 15, "at 15° from [011]": "over 50", "at 7° from [01−1]": "over 50"}, "electron_density_of_states_mass_mₑ": 23, "effective_density_of_conduction_states_at_300_K_per_cm3": 2.8e+21, "conduction_bottom_at": "zone-boundary point k = (0, 0.5, −0.5)", "distance_to_the_next_conduction_band_eV": 0.01, "hole_mass_mₑ": 4.7, "hole_masses_by_direction_mₑ": {"at 7° from [1−10]": 3.5, "at 8° from [110]": 5.0, "at 10° from the normal to the ab plane": 6.7}, "hole_density_of_states_mass_mₑ": 3.9, "effective_density_of_valence_states_at_300_K_per_cm3": 2e+20, "valence_top_at": "Γ", "distance_to_the_next_valence_band_eV": 0.3}, "structure": {"cell": {"a": 7.016, "b": 7.211, "c": 8.219, "alpha": 106.64, "beta": 101.5, "gamma": 98.88}, "sites": [["Rb", "2i", 0.2971, 0.6139, 0.1681], ["U", "1a", 0, 0, 0], ["U", "2i", 0.3971, 0.8287, 0.765], ["Te", "2i", 0.1594, 0.3197, 0.4814], ["O", "2i", 0.0354, 0.7928, 0.7356], ["O", "2i", 0.0374, 0.2162, 0.9277], ["O", "2i", 0.1948, 0.5859, 0.4888], ["O", "2i", 0.3193, 0.9903, 0.0261], ["O", "2i", 0.3613, 0.2605, 0.3714], ["O", "2i", 0.3821, 0.0316, 0.6783], ["O", "2i", 0.395, 0.6108, 0.8372]], "relaxed_in": "r²SCAN", "starting_structure": "a measured one from the Crystallography Open Database"}, "ground_state": {"method": "r²SCAN", "program": "dft", "energy_above_hull_meV_per_atom": 0, "magnetic_order": "none"}, "notes_on_the_results": {"notes": ["The conduction band comes within 0.02 eV of its bottom at Γ too.", "Electrons, whose edge lies at the zone-boundary point k = (0, 0.5, −0.5): 15.4 mₑ at 2° from a, 96 at 15° from [011] and 1300 at 7° from [01−1], with a harmonic mean of 39.3. Their band comes within 0.02 eV of that edge at Γ, where the gap counts as direct. Their density-of-states mass, with all bands and valleys, is 23.3 mₑ. At the edge's own wavevector, the next band lies 0.03 eV higher. Among the states within 0.1 eV of the edge, that vertical distance falls to about 0.01 eV.", "HSE06 puts the conduction bottom at zone-boundary point k = (0.5, 0, −0.5), so the electrons' masses may differ from these."], "on_the_method": {"known_error": "We have no test on bands as narrow as its electrons' and holes', whose masses depend strongly on the functional, and whose real carriers often hop as small polarons."}}, "run_times": {"this_property": ["r²SCAN single point with band energies, 4 runs (21 atoms, 36 k-points): from 25 s (bands at 88 k-points) to 66 s (bands at 320 k-points) on 16 vCPUs (AMD EPYC), summing to 3.4 min.", "BoltzTraP2, band interpolation and Boltzmann transport (21 atoms, 12 bands, 355 irreducible k-points): 6 s on 4 vCPUs (AMD EPYC).", "Together these used 55 vCPU-minutes."]}}